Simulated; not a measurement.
{"about": "The threshold displacement energy is the least kinetic energy that one atom of a crystal has to be given for a defect to be left behind. It decides which ions and electrons damage the crystal in plasma etching, ion implantation and electron microscopy, and it depends strongly on the direction of the kick. This record gathers one atom's thresholds in all the directions that were calculated, each of which has a record of its own. Simulators of implantation and radiation damage take the mean over directions. The damage may be among any of the crystal's elements, and not only the struck one.", "case": "Ga, bonded to 4 P, in GaP (zinc blende structure)", "method": "Born–Oppenheimer molecular dynamics in r²SCAN, in VASP (plane waves to 300 eV, the PAW files Ga, P, one mean-value k-point, no spin, and Gaussian smearing of 0.1 eV), in a cell of 144 atoms at the lattice constants of r²SCAN. One atom of the relaxed crystal is given the kick, and our own velocity Verlet integrator moves the atoms on VASP's forces. Friction on the half of the atoms that lie farthest from the kick stands in for the rest of the crystal. A trajectory ends once every atom is back on a site of its own element, though not necessarily its first one, or once the damage has stopped changing. What is left is then relaxed, and counts as damage if an atom is still out of place and the cell lies over 0.5 eV above the perfect one. The kick is raised in strides of 20%, or more while no atom gets far, and the first stride that leaves damage is halved. Where an atom first went over 1.8 bonds and came back, at under two thirds of the threshold, the kicks 9.5% on either side are tried too.", "limits": "The nuclei are classical and start at rest, with no thermal or zero-point motion, which would blur the threshold. The electrons stay in their lowest state without spin, so excited states and doping play no part. The cell as a whole is neutral, though a vacancy and an interstitial in it can take opposite charges. Damage counts as lasting if it's still there at the end, however small the barrier to its healing, so much of it may not survive at room temperature. A stronger kick doesn't always leave more damage, and a narrow window of damage can be missed between the kicks that were tried, or below them.", "tests_of_the_method": "The cell's size, the friction and the rules for ending a trajectory were tested without DFT, on 180 thresholds in eight classical models of Si, diamond, SiC, GaN, CdTe, quartz and MgO, against longer runs in cells of about 4,000 atoms with no friction, and with the damage relaxed in both. Of the thresholds for any damage, 60% were the same and 86% within 20%, but 8% differed by over a factor of 1.5, and those for a vacancy and an interstitial did about as well. In the same models a search in steps of 9.5% found a lower window of damage in a tenth of the cases, a median 30% lower. The PAW files' errors at short range are from two free atoms' energy in r²SCAN, in VASP at 400 eV, less that with all electrons, in PySCF. Of 24 relaxed vacancy–interstitial pairs that were drawn at random (in Al2O3, AlN, GaAs, Ge, MgO, Si3N4, SiC, SiGe, SiO2), and run for 0.5 ps at about 250 K, 24 lasted. ", "lab_check": "In tetrahedral semiconductors this method passed its check against measurements. It sets r²SCAN's least threshold for a vacancy and an interstitial, over 10 to 16 directions, against one study's least threshold for each atom, as measured by irradiation with electrons: Si in Si, 10.4 against 12.9 eV (−19%, Loferski and Rappaport, Phys. Rev. 111, 432 (1958)); Ge in Ge, 9.52 against 14.5 eV (−34%, Loferski and Rappaport, Phys. Rev. 111, 432 (1958)); C in diamond, 31.1 against 35 eV (−11%, Phys. Rev. B 14, 3690 (1976)); C in SiC (3C), 18 against 21 eV (−14%, Limoge, C. R. Physique 9, 370 (2008)); As in GaAs, 10.4 against 10 eV (+4%, Barry et al., IEEE Trans. Nucl. Sci. 37, 1726 (1990)); P in InP, 10.4 against 8 eV (+30%, Massarani and Bourgoin, Phys. Rev. B 34, 2470 (1986)); Ga in GaN, 23.7 against 19 eV (+25%, IEEE Trans. Nucl. Sci. (2002)). The median error is 19%, against a pass mark of 25%. Of the 13 pairs whose measured values differ by a factor of 1.5 or more, 11 are in the right order, against a mark of 80%, and the error in their log ratios is 32% of those ratios' size, against a mark of 50%. Our rule for an empty site was changed after InP's first results had been seen. That is 7 of the 14 atoms that were planned, and the rest were left out for their cost and their little use in chips. Indium in InP wasn't among them, as its two measurements disagree (3 to 4 eV, and 6.7), but our 10.4 eV is at least 55% over both, and with 6.7 the pairs' order would just miss its mark. Our damage may be among any element and has to last only a picosecond or less, whereas a measurement is put down to one element, and sees only defects that last far longer.", "crystal_in_r²SCAN": {"name": "GaP (zinc blende structure)", "axes_in_which_directions_are_indexed_Å": {"a": [5.467, 0.0, 0.0], "b": [0.0, 5.467, 0.0], "c": [0.0, 0.0, 5.467]}, "volume_per_atom_Å³": 20.42, "masses_Da": {"Ga": 69.72, "P": 30.97}, "shortest_distance_between_the_supercell's_images_Å": 15.9, "the_struck_atom's_bonds_Å": {"P": [2.37, 2.37, 2.37, 2.37]}, "the_struck_atom's_Bader_charge": 0.8, "mean_Bader_charges": {"Ga": 0.8, "P": -0.8}}, "threshold_in_r²SCAN_for_any_lasting_damage": {"least_found": {"eV": 9.52, "direction": "about 3° off [−1 −1 −1], 68° from pointing at a bonded neighbour"}, "mean_over_random_directions": {"eV": 18.8, "standard_error_eV": 3.8, "standard_error_as_percent": 20, "directions": 6, "note": "In 1 of its 6 directions, the kick empties a site of another element, and none of Ga."}}, "threshold_in_r²SCAN_for_a_vacancy_and_an_interstitial": {"least_found": {"eV": 9.52, "direction": "about 3° off [−1 −1 −1], 68° from pointing at a bonded neighbour"}, "mean_over_random_directions": {"eV": 19.1, "standard_error_eV": 3.8, "standard_error_as_percent": 20, "directions": 6, "note": "In 2 of its 6 directions, the kick empties a site of another element, and none of Ga."}}, "by_direction_in_r²SCAN": [{"direction": "about 3° off [1 0 0], 53° from pointing at a bonded neighbour", "unit_vector": [0.999, 0.008, -0.052], "for_any_lasting_damage_eV": 18.0, "for_a_vacancy_and_an_interstitial_eV": 18.0}, {"direction": "about 3° off [1 1 1], 3° from pointing at a bonded neighbour", "unit_vector": [0.612, 0.579, 0.538], "for_any_lasting_damage_eV": 13.7, "for_a_vacancy_and_an_interstitial_eV": 13.7, "note": "The site that is emptied is one of P."}, {"direction": "about 3° off [−1 −1 −1], 68° from pointing at a bonded neighbour", "unit_vector": [-0.579, -0.539, -0.612], "for_any_lasting_damage_eV": 9.52, "for_a_vacancy_and_an_interstitial_eV": 9.52}, {"direction": "about 3° off [1 1 0], 38° from pointing at a bonded neighbour", "unit_vector": [0.698, 0.714, -0.051], "for_any_lasting_damage_eV": 13.7, "for_a_vacancy_and_an_interstitial_eV": 13.7}, {"direction": "random direction 1, along [−1 1 0.2], 43° from pointing at a bonded neighbour", "unit_vector": [-0.699, 0.702, 0.137], "for_any_lasting_damage_eV": 12.5, "for_a_vacancy_and_an_interstitial_eV": 12.5}, {"direction": "random direction 2, along [−1 0.15 0.55], 46° from pointing at a bonded neighbour", "unit_vector": [-0.869, 0.134, 0.476], "for_any_lasting_damage_eV": 26.0, "for_a_vacancy_and_an_interstitial_eV": 26.0, "doubts": ["Some of these results are doubtful; see the notes after them."], "notes_on_the_results": {"doubts": ["At 27.1 eV the interstitial went so far that it ends nearer a periodic image of its vacancy than the vacancy itself."]}}, {"direction": "random direction 3, along [−1 −0.72 0.65], 11° from pointing at a bonded neighbour", "unit_vector": [-0.719, -0.515, 0.467], "for_any_lasting_damage_eV": 16.4, "for_a_vacancy_and_an_interstitial_eV": 18.0, "note": "The site that is emptied is one of P."}, {"direction": "random direction 4, along [0.34 0.92 −1], 49° from pointing at a bonded neighbour", "unit_vector": [0.245, 0.656, -0.714], "for_any_lasting_damage_eV": 11.4, "for_a_vacancy_and_an_interstitial_eV": 11.4}, {"direction": "random direction 5, along [0.27 −0.77 1], 48° from pointing at a bonded neighbour", "unit_vector": [0.209, -0.595, 0.777], "for_any_lasting_damage_eV": 12.5, "for_a_vacancy_and_an_interstitial_eV": 12.5}, {"direction": "random direction 6, along [1 1 0.17], 28° from pointing at a bonded neighbour", "unit_vector": [0.7, 0.704, 0.12], "for_any_lasting_damage_eV": 34.2, "for_a_vacancy_and_an_interstitial_eV": 34.2, "note": "The site that is emptied is one of P.", "doubts": ["Some of these results are doubtful; see the notes after them."], "notes_on_the_results": {"doubts": ["At 35.7 eV the atoms were still rearranging when the time ran out."]}}], "structures": {"about": "Lengths are in Å, positions are Cartesian, and atoms are counted from 0.", "primitive_cell": {"symbols": ["Ga", "P"], "cell": [[0.0, 2.7334, 2.7334], [2.7334, 0.0, 2.7334], [2.7334, 2.7334, 0.0]], "positions": [[5.4668, 5.4668, 5.4668], [1.3667, 1.3667, 1.3667]]}, "struck_atom_of_the_primitive_cell": 0, "supercell_in_primitive_vectors": [[-5, 2, 2], [-2, 5, -1], [2, 1, -5]], "struck_atom_of_the_supercell": {"number": 0, "starts_at": [19.134, -5.467, 2.733]}}, "run_times": ["a leg of a r²SCAN trajectory in VASP, 93 runs (144 atoms): 224 to 3,704 s each on 32 vCPUs (AMD EPYC, Intel Xeon).", "r²SCAN relaxation after a trajectory, in VASP, 16 runs (144 atoms): 213 to 1,431 s each on 32 vCPUs (AMD EPYC, Intel Xeon)."]}